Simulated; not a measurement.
{"formula": "TlAgMoO5", "space_group": "C2/c", "property": "refractive index and optical absorption", "method": {"name": "r²SCAN by independent particles, moved to HSE06's gap, without excitons, local fields, phonons or spin–orbit coupling", "program": "dft", "known_error": "In our tests on 54 crystals with direct gaps over 1.2 eV, it missed the refractive index measured below the gap by 3% on average, while Abbe numbers were about a quarter too high, and absorption near the edge was often only half the measured."}, "notes": ["If p, d or f levels of Tl form a band edge, spin–orbit coupling mixes them, which can brighten a weak or forbidden transition, though not one that parity forbids, and can shrink the spread between polarisations.", "The onsets share the error of HSE06's gap. In our tests on 25 oxides of early transition metals to which it gave 2 to 4 eV, HSE06 missed the measured gap, mostly an edge of absorption, by 0.4 eV on average, and was usually too wide.", "Coordinates of k are in the reciprocal axes of the conventional cell.", "The remaining notes are on the crystal's structure and ground state.", "r²SCAN puts Cu's and Ag's filled d levels too high, so such a compound's gap is typically 0.8 to 1.5 eV too narrow, and can close."], "structure": {"cell": {"a": 6.756, "b": 10.998, "c": 7.38, "beta": 112.06}, "sites": [["Tl", "4a", 0, 0, 0], ["Ag", "4e", 0, 0.2978, 0.25], ["Mo", "4e", 0, 0.708, 0.25], ["O", "4e", 0, 0.08, 0.25], ["O", "8f", 0.1475, 0.1968, 0.6477], ["O", "8f", 0.1717, 0.3845, 0.9368]], "relaxed_in": "r²SCAN", "starting_structure": "a calculated one from the Alexandria database"}, "values": {"refractive_index_at_long_wavelengths": 2.15, "electronic_permittivity": 4.62, "refractive_index_at_589_nm": 2.29, "refractive_index_at_589_nm_by_polarisation": {"perpendicular to the bc plane": 2.14, "along b": 2.35, "along c": 2.36}, "birefringence_at_long_wavelengths": 0.15, "birefringence_at_589_nm": 0.222, "abbe_number": null, "onset_of_direct_absorption_at_1_per_μm_eV": 2.5, "onset_above_band_gap_eV": 0.14, "onset_of_direct_absorption_at_10_per_μm_eV": 2.69, "direct_absorption_at_589_nm_per_μm": 0, "efficiency_of_an_ideal_solar_cell_0.5_μm_thick_by_direct_absorption_percent": 11.6}, "ground_state": {"method": "r²SCAN", "program": "dft", "energy_above_hull_meV_per_atom": 43, "magnetic_order": "none"}, "notes_on_the_results": {"notes": ["Every transition is moved up by 1.00 eV, which makes the least direct gap 2.49 eV, as in HSE06. The band gap in HSE06 is 2.36 eV, and without phonons nothing is absorbed between the two.", "The transition across r²SCAN's least direct gap, at a point near k = (0, 0.74, 0), is weak: its Kane energy 2|p|²/m is 0.09 eV, as a mean over polarisations. No transition at that point up to 3.0 eV higher has a mean Kane energy of 1 eV.", "Some polarisation reaches 1 per μm at 2.49 eV, and at 3.36 eV all of them do, a spread of 0.86 eV. The first polarisation lies along b and the last perpendicular to the bc plane, 90° apart.", "Up to 9 eV, the mean ε₂, smoothed by 0.1 eV, has peaks of 1.6 at 2.8 eV, 3.0 at 4.4 eV, 5.5 at 6.5 eV and 4.1 at 7.4 eV.", "The mean index rises by 0.2916 from 656 to 486 nm, for an Abbe number of 4.4, which doesn't count, since the crystal absorbs at or near those wavelengths.", "Sunlight (AM1.5G) offers 8.0 mA/cm² above the band gap of 2.36 eV, of which a film 500 nm thick on a mirror, with no reflection at its front, absorbs 6.1 by direct transitions. With only the radiative loss of a perfect absorber with that gap, a film's efficiency would be 11.6%."]}, "run_times": {"this_property": ["HSE06 single point with band energies (16 atoms, 63 k-points, bands at 7 k-points): 30 s on 16 vCPUs (AMD EPYC).", "r²SCAN single point with independent-particle optics (16 atoms, 64 k-points, 139 bands, k·p interpolation between the k-points): 39 s on 4 vCPUs (AMD EPYC).", "r²SCAN single point with independent-particle optics (16 atoms, 64 k-points, 1 k-point for the optics, 32 empty bands): 14 s on 4 vCPUs (AMD EPYC).", "Together these used 12 vCPU-minutes."]}}